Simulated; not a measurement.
{"formula": "Ba2SrRuO6", "space_group": "I4/m", "property": "lattice thermal conductivity", "of": {"temperature_K": 600}, "method": {"name": "the phonons' Boltzmann equation with three-phonon, four-phonon and isotope scattering but none by electrons or spins, and wave-like tunnelling between branches, on forces from r²SCAN", "program": "The DFT code, phono3py 4.13 and FourPhonon 1.3, with our own scripts for the force constants", "known_error": "In our tests near 300 K, some in PBEsol, crystals that were too anharmonic for this method or had imaginary modes came out at 0.3 to 4 times the measured value."}, "notes": ["The crystal is taken as perfectly ordered, and any mixing of its elements on one kind of site, as in a solid solution, would usually lower the conductivity, and greatly if their masses differ widely.", "An element's sites are numbered in the order in which the structure lists them.", "The supercells' electrons are smeared by 0.2 eV, which weakens any anomaly that comes from the Fermi surface.", "Wavevectors q are in the reciprocal axes of the conventional cell.", "The remaining notes are on the crystal's structure and ground state.", "Without a U, r²SCAN can turn an insulating oxide or halide with moments into a metal.", "r²SCAN can give a metal moments that are too large, or that the real one lacks, and can choose the wrong order."], "caution": "Some of these results are doubtful; see the notes after them.", "structure": {"cell": {"a": 5.974, "c": 8.695}, "sites": [["Ba", "4d", 0, 0.5, 0.25], ["Sr", "2a", 0, 0, 0], ["Ru", "2b", 0, 0, 0.5], ["O", "4e", 0, 0, 0.276], ["O", "8h", 0.2306, 0.3295, 0]], "relaxed_in": "r²SCAN", "starting_structure": "a guess, made by putting other elements into another crystal's structure, and relaxing or resizing it with learned potentials"}, "values": {"conductivity_W_per_m_K": null}, "ground_state": {"method": "r²SCAN", "program": "dft", "energy_above_hull_meV_per_atom": 2, "magnetic_order": "ferromagnetic", "kind_of_order_is_decided_in_this_method": false}, "notes_on_the_results": {"notes": ["The conductivity isn't settled, since at 600 K the calculated widths of its phonons are on average 14.2% of their frequencies, and we trust this perturbation theory only up to 8%. Without four-phonon scattering, whose calculated rates are unsure once they are so high, the mean width would be 8.8%. The fitted force constants give no imaginary phonon.", "The solution itself came to 0.81 W/(m K), as a mean over directions. That and the figures below may be far off, and count as no values. In our tests, crystals that were too anharmonic mostly came out at 0.4 to 0.9 times their measured conductivities, but CuI at 4 times. The force constants were fitted to the forces in 64 randomly displaced supercells, without the long-range forces of Born charges, which need a gap.", "By direction, the solution came to 0.81 W/(m K) in the plane of a and b, and 0.82 along c.", "The forces are those of the ferromagnetic state that was calculated, at 0 K. Heat that the spins carry is left out, and so is their scattering of phonons. That scattering would lower the lattice's part, above all where the spins are disordered. In r²SCAN the crystal has no gap, or one of under 0.1 eV. Heat that electrons carry, which is most of a good metal's, is left out, and so is their scattering of phonons. In our test, InAs, InSb and black phosphorus, whose calculated gaps are under 0.1 eV, came within 13% of their measured conductivities. Cu, TiC and θ-TaN came within 15% of the lattice's part in published calculations that have that scattering, but W was 4 times as high. Al was about 2 to 3.5 times as high as published even without it. TiN, HfN, TaC and NbC, which were checked for their high values, were 4 to 9 times as high as published lattice parts.", "The heat capacity is 2.54 MJ/(m³ K). In displacements as large as classical thermal motion's, the cubic forces are 24% of the harmonic ones. The strongest bonds set that figure, which says little of a loosely held atom. Over all the modes, most of which carry little heat, the phonons' widths are on average 14.2% of their frequencies, and would be 8.8% without four-phonon scattering. Four-phonon collisions make 37% of the scattering of those that carry the heat.", "Half of the heat is carried by phonons below 107 cm⁻¹, and nine tenths below 514, in a spectrum that reaches 735 and whose widest gap runs from 263 to 342. Half is carried by free paths of over 0.63 nm, in modes that hold 6.2% of the heat capacity. Half is carried by phonons that are faster than 2.0 km/s, and half by those that live longer than 0.38 ps. These medians follow whichever modes still carry the heat, so more scattering can raise them.", "By frequency, in steps of 100 cm⁻¹ from zero, the shares of the heat are 49, 26, 2, 9, 4 and 6%, with 5% above 600. By branch, counted from the lowest at each wavevector, the first 6 carry 12, 18, 12, 2, 2 and 2%, and the other 24 together 52%.", "These are the 8 modes with the largest shares of the heat on this mesh of 810 wavevectors, each with its number of equivalent wavevectors, its frequency, speed and lifetime, and their joint share: branch 3 at q = (1/9, 0, 0), ×4, 32 cm⁻¹, 5.0 km/s, 2.5 ps, 3.6%; branch 2 at q = (1/9, 0, 0), ×4, 21 cm⁻¹, 3.6 km/s, 4.3 ps, 3.3%; branch 3 at q = (0, 0, 1/5), ×2, 42 cm⁻¹, 4.8 km/s, 3.2 ps, 2.8%; branch 3 at q = (1/9, 1/9, 0), ×4, 47 cm⁻¹, 4.5 km/s, 2.1 ps, 2.2%; branch 1 at q = (1/9, 0, 1/5), ×8, 23 cm⁻¹, 3.1 km/s, 1.6 ps, 1.9%; branch 2 at q = (1/9, 0, 1/5), ×8, 27 cm⁻¹, 3.2 km/s, 1.5 ps, 1.8%; branch 2 at q = (1/9, 1/9, 1/5), ×8, 35 cm⁻¹, 2.6 km/s, 2.2 ps, 1.5%; branch 2 at q = (2/9, 0, 0), ×4, 38 cm⁻¹, 2.9 km/s, 2.9 ps, 1.1%. The modes nearest Γ also stand for the longer waves that the mesh misses, so their shares, and those of the lowest frequencies, depend on the mesh. The four-phonon rates are sampled at random, so the lifetime and share of a mode that is scattered mostly that way can be far off.", "It would be 34% higher without four-phonon scattering, the same with one isotope of each element, and the same by relaxation times, which treat every collision as resisting the flow. Tunnelling between modes gives 54% of it, or 0.44 W/(m K), which is left out of the shares of the heat above. Our own correction for the longest sound waves, which phono3py's mesh samples poorly, gives 4% of the conductivity. In grains of 100 nm, whose walls scatter every phonon, it is 0.80 W/(m K), or 99% as much. That includes 0.44 W/(m K) of tunnelling, which was calculated again with the walls' scattering added to the modes' widths. Of the heat in those grains, tunnelling aside, half is carried below 110 cm⁻¹ and nine tenths below 519, and the lowest three branches carry 41%. With tunnelling, the conductivity within such a grain is 0.79 W/(m K) along a, 0.79 along b and 0.81 along c. Tunnelling isn't calculated again for the mean values without four-phonon scattering and with one isotope of each element, but is held at 0.44 W/(m K).", "By the fitted force constants, the lowest optical mode at Γ is 52 cm⁻¹, with 73% of its kinetic energy on O (42% on O1 and 32% on O2) and 27% on Ba; and the lowest mode of the waves that double the cell, at q = (1/2, 0, 1/2), is 37 cm⁻¹, with 60% of its kinetic energy on Ba, 29% on O (24% on O2) and 11% on Sr. Under 40 cm⁻¹ the fit can be off by tens of cm⁻¹, and can hide a weak instability. A mode can be low because its atoms are heavy, so these shares needn't show which atom is held most loosely.", "At 600 K its phonons are strongly damped. Heat then also shifts their frequencies, which is left out, and can change the value by a third or more.", "A separate calculation of its harmonic spectrum, by frozen waves, found no imaginary mode at its own wavevectors.", "The remaining notes are on the crystal's structure and ground state.", "The crystal's relaxation began in space group R-3 with 10 atoms in the primitive cell, and didn't keep that symmetry, though it ended within 0.03 Å of some that it had lacked.", "The magnetic order is undecided, since the lowest states are too close to rank with confidence.", "The ground state leaves out spin–orbit coupling, which is strong on Ru, and can change or remove the moments, and with them the order and any gap."]}, "run_times": {"this_property": ["Drawing of randomly displaced supercells: 1 s on 4 vCPUs (AMD EPYC).", "r²SCAN single point, 68 runs (spin-polarised): from 29 s (60 atoms, 18 k-points) to 6.5 min (100 atoms, 48 k-points) on 16 vCPUs (AMD EPYC), summing to 1.8 h.", "phono3py and FourPhonon, phonon Boltzmann transport with three-phonon scattering and randomly sampled four-phonon processes, after a fit of force constants to given forces (10 atoms, 810 three-phonon q-points): 3.0 min on 16 vCPUs (Intel Xeon).", "Together these used 29 vCPU-hours."]}}